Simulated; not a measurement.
{"formula": "MgSnO3", "space_group": "R3c", "property": "point defect", "of": {"defect": "interstitial O"}, "method": {"name": "HSE06 supercell at one k-point, with the atoms held where r²SCAN left them after a search in PBEsol, and corrected for its size", "program": "VASP 6.6.1, with our DFT code for the band gap and the permittivities, and pydefect 0.10.1 for the correction", "known_error": "This sort of defect wasn't checked systematically, but donors' levels deeper than 0.1 eV were 0.3 eV from measured ones on average, and anion vacancies' 0.5 eV."}, "notes": ["Charges from +4 to −2 were calculated, in a supercell of 80 atoms whose images lie 10.5 Å apart. There, at one mean-value k-point, away from Γ, VASP relaxed 25 defect structures with PBEsol, and then, with r²SCAN, the best at each charge that the defect held. A relaxation stops, often at its first step in the second functional, once it is predicted to gain under 4 meV more in the first or 8 meV in the second, and that gain is counted. One that runs out of steps may have up to 50 meV left. The size correction (after Kumagai and Oba) uses a static permittivity of 9.7 to 12.4 by axis.", "Each charge's spin was chosen in PBEsol, at a k-point that splits degenerate levels, so a higher one may be the true one. Only its likeliest places were calculated, so a lower one may have been missed. Only the nearest neighbours are listed, so longer bonds may be left out.", "The remaining notes are on the crystal's structure and ground state.", "The gap in r²SCAN is typically 20 to 30% too narrow, by our tests."], "caution": "Some of these results are doubtful; see the notes after them.", "structure": {"cell": {"a": 5.238, "c": 14.04}, "sites": [["Mg", "6a", 0, 0, 0], ["Sn", "6a", 0, 0, 0.2091], ["O", "18b", 0.0355, 0.3635, 0.2741]], "relaxed_in": "r²SCAN", "starting_structure": "a calculated one from the Alexandria database"}, "values": {"host_band_gap_eV": 4.14, "stable_charges": [2, 1, 0, -2], "transition_levels": [{"charges": "+2/+1", "above_valence_band_eV": 0.97, "below_conduction_band_eV": 3.17}, {"charges": "+1/0", "above_valence_band_eV": 1.19, "below_conduction_band_eV": 2.96}, {"charges": "0/-2", "above_valence_band_eV": 3.51, "below_conduction_band_eV": 0.63}]}, "ground_state": {"method": "r²SCAN", "program": "our DFT code", "energy_above_hull_meV_per_atom": 6, "magnetic_order": "none"}, "notes_on_the_results": {"notes": ["VASP then ran HSE06 on five of the defect's structures and on the perfect cell, with the atoms held. Those are the states that were stable in r²SCAN or might become so, and the hybrid hasn't tested any other charge. The valence-band top is the perfect cell's highest level, moved by r²SCAN's step from its k-point to the true top, and the gap of 4.1 eV is HSE06's by our DFT code. These values leave out spin–orbit coupling, which hardly changes the ground state's gap.", "As the Fermi level rises through the gap, the defect's charge goes from +2 to +1, then 0, then −2. (+2/+1) lies 0.97 eV above the valence-band top and 3.17 eV below the conduction-band bottom. (+1/0) lies 1.19 eV above the valence-band top and 2.96 eV below the conduction-band bottom. (0/−2) lies 3.51 eV above the valence-band top and 0.63 eV below the conduction-band bottom. It takes more than one electron at once (negative U), and there the charge −1 lies 0.32 eV higher.", "Counting from the valence-band top, the study from r²SCAN's energies, in the same gap, has (+2/+1) at 0.73 eV; (+1/0) at 1.29 eV; (0/−2) at 3.46 eV.", "At a charge of −2, it has 2 Sn at 2.05 to 2.08 Å, 2 Mg at 2.11 to 2.20 Å and 2 O at 2.36 to 2.40 Å, and one O atom has moved 1.3 Å away from it. At a charge of 0, it has 1 O at 1.53 Å, and one O atom has moved 0.8 Å away from it. At a charge of +1, with one unpaired electron and 82% of the atoms' spin on two O, it has 1 O at 1.38 Å. At a charge of +2, it has 2 O at 1.45 to 1.49 Å.", "At a charge of +2, HSE06 leaves a force of 1.4 eV/Å, net of any in the perfect cell, on an atom, so that state might gain up to some tenths of an eV by relaxing.", "The charge +1 is stable by only 0.11 eV, which is within this method's error, so it may not be stable at all. In the study in r²SCAN, the last hole at a charge of +2 is bound hardly more deeply, if at all, than one that traps itself in the perfect crystal, which gains 0.67 eV with its self-interaction avoided. So it may belong or pass to the host, and that charge may not be stable. HSE06 often makes so wide a gap too narrow, by a few tenths of an eV or, in the widest, by over 2 eV, so levels may lie further from one edge or both than is given, and one just inside the true gap may be missed."]}, "run_times": {"this_property": ["Our DFT code, r²SCAN single point (10 atoms, 108 k-points): 7 s on 4 vCPUs (AMD EPYC).", "Our DFT code, HSE06 single point with band energies (10 atoms, 4×4×4 k-mesh, bands at 2 k-points): 19 s on 16 vCPUs (AMD EPYC).", "Our DFT code, r²SCAN single point with band energies (10 atoms, 196 k-points, bands at 4 k-points): 9 s on 4 vCPUs (AMD EPYC).", "Our DFT code, r²SCAN DFPT Γ-point phonons, permittivity and Born charges with their ground state (10 atoms, 108 k-points, further k-points of its own for the field's response): 22 s on 16 vCPUs (AMD EPYC).", "pydefect, finite-size charge corrections, 30 runs: 2 to 3 s each on 4 vCPUs, summing to 63 s.", "Its runs, timed or not, include those on the perfect crystal, and the semilocal search for the defect's structures."]}}